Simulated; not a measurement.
{"formula": "CaV2O6", "space_group": "C2/m", "property": "relaxed structure and ground state", "method": {"name": "vdW-DF2", "program": "VASP 6.6.1", "in_general": "The crystal is relaxed with density functional theory in VASP, a plane-wave PAW code, using vdW-DF2, a nonlocal van der Waals functional, with spin. DFT starts from a learned potential's guess (PET-MAD or PET-OMat) where that lies near the starting structure, and from the starting structure too where the guess goes far. A few collinear magnetic orders are tried wherever a moment survives, and the relaxation keeps the starting symmetry unless such an order lowers it. All this is at 0 K, for perfectly ordered crystals, without zero-point energy, spin–orbit coupling or a Hubbard U. VASP gives the energies, forces and stresses, and our own optimiser moves the atoms and the cell, with the stress corrected for the finite cutoff."}, "structure": {"cell": {"a": 10.284, "b": 3.701, "c": 7.294, "beta": 103.56}, "sites": [["Ca", "2a", 0, 0, 0], ["V", "4i", 0.235, 0, 0.672], ["O", "4i", 0.0884, 0, 0.7301], ["O", "4i", 0.2482, 0, 0.3973], ["O", "4i", 0.3599, 0, 0.8738]], "relaxed_in": "vdW-DF2", "starting_structure": "a calculated one from the Materials Project", "before_relaxation": {"space_group": "C2/m", "cell": {"a": 10.053, "b": 3.643, "c": 7.138, "beta": 104.05}, "sites": [["Ca", "2a", 0, 0, 0], ["V", "4i", 0.2327, 0, 0.6695], ["O", "4i", 0.0832, 0, 0.723], ["O", "4i", 0.2498, 0, 0.3978], ["O", "4i", 0.3567, 0, 0.8769]]}}, "values": {"volume_Å3_per_atom": 14.99, "density_g_per_cm3": 2.93, "formation_energy_eV_per_atom": -2.944, "band_gap_eV": 2.56, "least_direct_gap_eV": 2.62, "magnetic_order": "none"}, "notes_on_the_results": {"notes": ["Relaxed CaV₂O₆: space group C2/m, 9 atoms in the primitive cell, 14.99 Å³ per atom, 2.93 g/cm³", "Neighbours: Ca has 6 O (2 at 2.35 and 4 at 2.39 Å) [CaO₆ octahedron, angles 79 to 101°]. V has 5 O (2 at 1.66 to 1.71 and 3 at 1.94 to 2.04 Å, the nearest two 109° apart). O1 has 1 V at 1.66 Å and 1 Ca at 2.35 Å. O2 has 3 V (2 at 1.94 and 1 at 2.04 Å). O3 has 1 V at 1.71 Å and 2 Ca at 2.39 Å. The shortest V–V distance is 3.19 Å, Ca–V 3.68 Å and Ca–Ca 3.70 Å.", "DFT ends in this structure both from the starting structure and from a learned potential's guess.", "Formation energy: −2.944 eV per atom, from fcc Ca (space group Fm-3m), bcc V (space group Im-3m) and O₂ molecules.", "Magnetism: no moments survive from a start with parallel spins.", "Band gap (vdW-DF2): 2.56 eV, indirect, from the zone-boundary point k = (1, 0, 0) to the zone-boundary point k = (0.5, 0.5, 0). The least direct gap is 2.62 eV, at the zone-boundary point k = (1, 0, 0). Here k is in the reciprocal axes of the conventional cell."]}, "run_times": {"this_calculation": ["VASP, vdW-DF2 single point, 3 runs (9 atoms): from 59 s (36 k-points, spin-polarised, light settings) to 1.9 min (162 k-points) on 16 vCPUs (AMD EPYC), summing to 4.7 min.", "The learned potential PET-OMat, finite-difference Hessian to precondition DFT's relaxation, 3 runs (9 atoms): 9 s each on 4 vCPUs, summing to 27 s.", "VASP, vdW-DF2 relaxation, 3 runs (9 atoms): from 2.7 min (36 k-points, 3 steps) to 6.4 min (36 k-points, 7 steps) on 16 vCPUs (AMD EPYC), summing to 12 min.", "VASP, vdW-DF2 single point with band energies (9 atoms, 72 k-points, bands at 181 k-points): 3.5 min on 16 vCPUs (AMD EPYC).", "Together these used 5.5 vCPU-hours."]}}